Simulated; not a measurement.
{"formula": "Cs2Zn5(HPO4)6·4H2O", "space_group": "P-1", "property": "Bader charges", "method": {"name": "r²SCAN+rVV10, with Bader's analysis of the density", "program": "our DFT code", "known_error": "In our tests on over 100 crystals, our DFT code's and VASP's mean charges of an element differed by 0.01 e in the median, and by about 0.3 e at most, in perchlorates, where our DFT code's match a calculation with all the electrons."}, "notes": ["Sites are numbered by element in the order of the structure's list, and are given only where an element's atoms differ by 0.05 e or more.", "A Bader charge is not an oxidation state: in a salt it's usually smaller, and in an alloy it also counts how the atoms share the space.", "Our own script averages the atoms' charges, and gives any maximum of the density on a bond between two like atoms of a non-metal or metalloid to those atoms.", "The remaining notes are on the crystal's structure and ground state.", "The gap in r²SCAN+rVV10 is typically 20 to 30% too narrow, by our tests."], "caution": "The crystal's structure or ground state is in some doubt; see the notes after the results.", "structure": {"cell": {"a": 8.27, "b": 9.663, "c": 9.889, "alpha": 111.15, "beta": 111.89, "gamma": 97.14}, "sites": [["Cs", "2i", 0.4795, 0.9934, 0.7665], ["Zn", "1a", 0, 0, 0], ["Zn", "2i", 0.0508, 0.6631, 0.223], ["Zn", "2i", 0.4287, 0.3279, 0.5729], ["H", "2i", 0.0382, 0.8762, 0.5249], ["H", "2i", 0.1043, 0.8385, 0.786], ["H", "2i", 0.1477, 0.7603, 0.9029], ["H", "2i", 0.1283, 0.5504, 0.6457], ["H", "2i", 0.2108, 0.2684, 0.0509], ["H", "2i", 0.2416, 0.2695, 0.2166], ["H", "2i", 0.4171, 0.5645, 0.8956], ["P", "2i", 0.1271, 0.0139, 0.3649], ["P", "2i", 0.2262, 0.5487, 0.4628], ["P", "2i", 0.3163, 0.5633, 0.072], ["O", "2i", 0.0219, 0.898, 0.6267], ["O", "2i", 0.0388, 0.5251, 0.3272], ["O", "2i", 0.0701, 0.8637, 0.3798], ["O", "2i", 0.1244, 0.9781, 0.2027], ["O", "2i", 0.1526, 0.8599, 0.9004], ["O", "2i", 0.1831, 0.3991, 0.9638], ["O", "2i", 0.2243, 0.2023, 0.1077], ["O", "2i", 0.2217, 0.6124, 0.6319], ["O", "2i", 0.2378, 0.6821, 0.1538], ["O", "2i", 0.2674, 0.393, 0.424], ["O", "2i", 0.3117, 0.1146, 0.5101], ["O", "2i", 0.3696, 0.6313, 0.9658], ["O", "2i", 0.3702, 0.6781, 0.4823], ["O", "2i", 0.4892, 0.5528, 0.1961]], "relaxed_in": "r²SCAN+rVV10", "starting_structure": "a calculated one from the Materials Project"}, "values": {"mean_charges_e": {"Cs": 0.92, "Zn": 1.42, "H": 0.64, "P": 3.88, "O": -1.47}, "charges_of_unlike_sites_e": {"Zn1": 1.46, "Zn2": 1.41, "Zn3": 1.41, "O1": -1.48, "O2": -1.51, "O3": -1.51, "O4": -1.54, "O5": -1.23, "O6": -1.52, "O7": -1.25, "O8": -1.47, "O9": -1.53, "O10": -1.52, "O11": -1.53, "O12": -1.47, "O13": -1.53, "O14": -1.51}, "mean_basin_volumes_Å3": {"Cs": 36.6, "Zn": 10.3, "H": 1.7, "P": 2.8, "O": 16.8}}, "ground_state": {"method": "r²SCAN+rVV10", "program": "our DFT code", "energy_above_hull_meV_per_atom": 4, "magnetic_order": "none"}, "notes_on_the_results": {"notes": ["The basins leave out 2% of the cell, where the density is under 0.001 electrons per bohr³.", "The remaining notes are on the crystal's structure and ground state.", "Learned potentials relaxed some other structures of this formula and put them higher, and DFT didn't calculate them, so one may still be lower."]}, "run_times": {"this_property": ["Our DFT code, r²SCAN+rVV10 single point with Bader charges (55 atoms, 64 k-points): 57 s on 16 vCPUs (AMD EPYC)."]}}